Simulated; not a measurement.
{"formula": "Ti3VCo2", "space_group": "P4/mmm", "property": "magnetic moments under pressure", "method": {"name": "r²SCAN, from cells of slightly less and more volume with the shape and atoms relaxed, at 0 K", "program": "dft", "known_error": "In our tests of r²SCAN on three strongly magnetic metals, the net moment's fall with pressure was within 12% of the measured one in two of them, but three times too small in YFe₂, and in 29 crystals whose d ln m/d ln V was 1 or more, another meta-GGA found no magnetic order in half, and typically differed by a factor of two in the rest."}, "notes": ["The remaining notes are on the crystal's structure and ground state.", "r²SCAN puts the magnetic metals Cr, Fe and Co too low in energy beside many of their compounds, so one that has been made can seem unstable, most of all where that element is among its competing phases.", "r²SCAN can give a metal moments that are too large, or that the real one lacks, and can choose the wrong order."], "caution": "Some of these results are doubtful; see the notes after them.", "values": {"log_moment_slope_with_log_volume": 3.52, "hydrostatic_bulk_modulus_GPa": 128}, "structure": {"cell": {"a": 3.014, "c": 9.239}, "sites": [["Ti", "1a", 0, 0, 0], ["Ti", "2g", 0, 0, 0.3234], ["V", "1d", 0.5, 0.5, 0.5], ["Co", "2h", 0.5, 0.5, 0.1567]], "relaxed_in": "r²SCAN", "starting_structure": "a calculated one from the Alexandria database"}, "ground_state": {"method": "r²SCAN", "program": "dft", "energy_above_hull_meV_per_atom": 34, "magnetic_order": "ferrimagnetic"}, "notes_on_the_results": {"notes": ["With 2% less and more volume (steps of 0.02 in ln V), and the shape and atoms relaxed, in the same magnetic order, the pressure changes by +2.55 and −2.59 GPa, which is a bulk modulus of 128 GPa. Each 1% of volume changes a by 0.38% and c by 0.24%.", "The integral of the spin density's size, which is 0.97 μB per atom, changes by −8.65% when squeezed and by +5.44% when stretched, so d ln m/d ln V is 3.52. The net moment changes by −0.278 and +0.103 μB per formula unit.", "Its elastic constants give a hydrostatic bulk modulus of 137 GPa instead, so the modulus and any slopes are rough."]}, "run_times": {"this_property": ["r²SCAN relaxation in a fixed cell, 7 runs (6 atoms, 1,024 k-points, spin-polarised): from 11 s (1 step) to 22 s (3 steps) on 16 vCPUs (AMD EPYC), summing to 2.1 min."]}}